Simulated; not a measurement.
{"formula": "BaSr2O3", "space_group": "P-3m1", "property": "point defect", "of": {"defect": "Li on Sr's site"}, "method": {"name": "HSE06 supercell at one k-point, with the atoms held where r²SCAN left them after a search in PBEsol, and corrected for its size", "program": "VASP 6.6.1, with our DFT code for the band gap and the permittivities, and pydefect 0.10.1 for the correction", "known_error": "Only two deep acceptors' levels were checked, which were 0.06 and 0.13 eV deeper than measured; it binds localised holes less deeply than our study in r²SCAN, by up to 2 eV in the widest gaps."}, "notes": ["Charges from +3 to −1 were calculated, in a supercell of 54 atoms whose images lie 11.2 Å apart. There, at one mean-value k-point, away from Γ, VASP relaxed 16 defect structures with PBEsol, and then, with r²SCAN, the best at each charge that the defect held. A relaxation stops, often at its first step in the second functional, once it is predicted to gain under 4 meV more in the first or 8 meV in the second, and that gain is counted. One that runs out of steps may have up to 50 meV left. The size correction (after Kumagai and Oba) uses a static permittivity of 23 to 25 by axis.", "This Li has no valence electron left to give once the defect's charge is −1, so at +1 the further holes are on the host's atoms. Only the nearest neighbours are listed, so longer bonds may be left out.", "The remaining notes are on the crystal's structure and ground state.", "The gap in r²SCAN is typically 20 to 30% too narrow, by our tests."], "caution": "Some of these results are doubtful; see the notes after them.", "values": {"host_band_gap_eV": 4.16, "stable_charges": null, "transition_levels": [{"charges": "+1/-1", "above_valence_band_eV": null, "below_conduction_band_eV": null}]}, "structure": {"cell": {"a": 3.731, "c": 9.195}, "sites": [["Ba", "1a", 0, 0, 0], ["Sr", "2d", "1/3", "2/3", 0.3404], ["O", "1b", 0, 0, 0.5], ["O", "2d", "1/3", "2/3", 0.8189]], "relaxed_in": "r²SCAN", "starting_structure": "a calculated one from the Open Quantum Materials Database"}, "ground_state": {"method": "r²SCAN", "program": "our DFT code", "energy_above_hull_meV_per_atom": 20, "magnetic_order": "none"}, "notes_on_the_results": {"notes": ["VASP then ran HSE06 on three of the defect's structures and on the perfect cell, with the atoms held. Those are the states that were stable in r²SCAN or might become so, and the hybrid hasn't tested any other charge. The valence-band top is the perfect cell's highest level, moved by r²SCAN's step from its k-point to the true top, and the gap of 4.2 eV is HSE06's by our DFT code.", "As the Fermi level rises through the gap, the defect's charge seems to go from +1 to −1. (+1/−1) isn't settled: at a charge of 0, the study in r²SCAN, with self-interaction taken out, traps its hole, and the hybrid binds it less than that study does, and by under 0.6 eV if at all, on a structure from that study. Whatever that state's energy, the charges +1 and −1 cross 0.76 eV above the valence-band top and 3.40 eV below the conduction-band bottom, so the acceptor level is at least that deep. The charge of +1 may not be stable at all, since the state at a charge of 0 may lie lower.", "Counting from the valence-band top, the study from r²SCAN's energies, in the same gap, has (+1/0) unsettled at 0.38 eV; (0/−1) at 1.00 eV. That study's energy at a charge of 0 isn't plain r²SCAN's, whose self-interaction tends to spread a carrier. The trapped hole's energy is taken from its orbital, as calculated in the same structure without that carrier.", "At a charge of −1, it has 3 O at 2.12 to 2.26 Å, where Sr had 6 O at 2.61 Å (of which 3 O are now 3.28 to 3.34 Å away), and lies 0.7 Å off the site. At a charge of +1, it has 4 O at 1.99 to 2.75 Å, where Sr had 6 O at 2.61 Å (of which 2 O are now 3.01 to 3.14 Å away), and lies 0.6 Å off the site, and one O atom has moved 2.5 Å off its site, and two O have formed a bond of 1.51 Å.", "At a charge of +1, HSE06 leaves a force of 0.7 eV/Å, net of any in the perfect cell, on an atom, so that state might gain up to some tenths of an eV by relaxing. With self-interaction taken out, the study in r²SCAN traps a hole 1.00 eV from the valence-band top, at a charge of 0. Methods can differ by half an eV or more on such a carrier, even on one structure.", "These further numbers aren't settled. A state at a charge of 0 isn't counted, since a carrier is bound less than in r²SCAN with its self-interaction taken out. If it is counted, then by HSE06's own states, at +1, 0 and −1, the metastable (0/−1) lies 0.58 eV above the valence-band top.", "HSE06 often makes so wide a gap too narrow, by a few tenths of an eV or, in the widest, by over 2 eV, so levels may lie further from one edge or both than is given, and one just inside the true gap may be missed."]}, "run_times": {"this_property": ["Our DFT code, r²SCAN single point (6 atoms, 72 k-points): 3 s on 4 vCPUs (Intel Xeon 6975P-C).", "Our DFT code, HSE06 single point with band energies (6 atoms, 50 k-points, bands at 1 k-point): 14 s on 16 vCPUs (AMD EPYC).", "Our DFT code, r²SCAN single point with band energies (6 atoms, 243 k-points, bands at 4 k-points): 5 s on 4 vCPUs (Intel Xeon 6975P-C).", "Our DFT code, r²SCAN DFPT Γ-point phonons, permittivity and Born charges with their ground state (6 atoms, 72 k-points, further k-points of its own for the field's response): 23 s on 4 vCPUs (Intel Xeon Platinum 8488C).", "pydefect, finite-size charge corrections, 28 runs: 2 to 4 s each on 4 vCPUs, summing to 68 s.", "Its runs, timed or not, include those on the perfect crystal, and the semilocal search for the defect's structures."]}}